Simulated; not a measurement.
{"material": "amorphous Ga₁O₁.₂₉N₀.₁₄ on GaAs", "family": "amorphous insulators on silicon, germanium and other cubic channels", "design": {"channel": "GaAs", "host": "Ga", "guest": null, "share": 0.2, "nitrogen": 0.1}, "what": "one periodic stack of amorphous Ga₁O₁.₂₉N₀.₁₄ and GaAs(001), with two interfaces", "formula": "Ga113As40N11O93", "method": "A stack is periodic, with two abrupt interfaces on GaAs(001), and has no native oxide, interlayer, hydrogen or fixed charge. Both of the channel's faces end in Ga. The insulator has just enough extra anions to take the electrons of the faces' cut bonds. The insulator was melted and quenched between the faces by the learned potential PET-MAD, with every mass set to 25 u, under restraints that keep the channel whole, its back bonds free of anions, the anions apart and the film unpolarised. Then r²SCAN relaxed it for up to about eight steps at one k-point, with the channel's inner planes held, and lined up the two sides by the potentials at their atoms. The insulator's edges are medians over 6 cells of the glass alone, which PET-MAD quenched and r²SCAN relaxed. They are from PBE0 with 1/ε∞ of exact exchange, in one snapshot of PET-MAD's zero-point and 300 K vibrations. The channel's edges are HSE06's at r²SCAN's lattice, with the valence edge raised as spin–orbit coupling raises r²SCAN's. The code is our DFT code, but for the channel's lattice and spin–orbit shift and the glass's ε∞, which are VASP's.", "check_against_measurements": {"summary": "This method failed its check, against internal photoemission from one group on 12 channels and photoemission from seven groups on silicon. Between channels, a change in the insulator's conduction edge over the channel's valence edge was 0.68 eV off (root mean square), where 0.5 was allowed and predicting no change gives 0.70. A change of insulator was 0.69 eV off for electrons, against 0.64, and 0.87 for holes, against 0.92. Without silica, both were about twice as far off as predicting no change. Against internal photoemission, the conduction edges of insulators other than silica lay 0.5 eV too low on silicon, on average, and 0.5 eV too high on germanium. Barriers for holes were 0.7 eV too high on average, and Al₂O₃'s and HfO₂'s on silicon 0.9 to 2.3 eV too high. Nine of the alloy channels weren't compared, SiGe among them. The channel's gap, which the barrier for electrons subtracts, is unchecked, as are the density, the permittivity and the bonds.", "properties": {}}, "caveats": ["The potential feels no long-range field, and it sets where the ions near the interface end up, and so the interface's dipole. Melting eight pairs again in r²SCAN moved their mean barriers by up to 0.7 eV, and the standard errors leave that out.", "A stack has a gap if r²SCAN gives it over 0.3 eV at its one k-point. The others are averaged in, and the mean is unsound if they are the majority.", "By our own rule, a cell is partly crystallised if its cations' strongest Bragg peak is over half a perfect crystal's. Glassy ones have 0.15 to 0.4 of it, and some lie between.", "The hybrid's gaps of these glasses can miss those of real films by about 2 eV either way. Silica's is 9.9 eV against a measured 8.9 (Afanas'ev and Stesmans, 2000)."], "this_stack": {"electron_barrier_ev": 0.116, "hole_barrier_ev": 2.936, "r2scan_gap_at_one_k_point_ev": 1.264}, "mean_of_all_stacks": {"electron_barrier_ev": -0.287, "hole_barrier_ev": 3.343, "percent_with_a_gap": 100.0}, "partly_crystallised": false, "strongest_bragg_peak_of_the_cations": 0.193, "mean_atom_of_the_channel_faces": {"bonds_to_insulator_anions": 2.188, "bonds_to_insulator_cations": 0.188, "bonds_along_the_face": 0.0, "share_with_under_four_bonds": 0.0}, "largest_force_left_ev_angstrom": 0.131, "quench_ps": 14.4, "structure_from_learned_potential": {"lattice_angstrom": [[11.336, 0.0, 0.0], [0.0, 11.336, 0.0], [0.0, 0.0, 32.857]], "sites_fractional": [["Ga", 0.9806, 0.0317, 0.4479], ["Ga", 0.2306, 0.2272, 0.4345], ["Ga", 0.9735, 0.5016, 0.4318], ["Ga", 0.271, 0.7983, 0.4148], ["Ga", 0.5049, 0.0024, 0.4309], ["Ga", 0.7635, 0.2877, 0.429], ["Ga", 0.4731, 0.5135, 0.4366], ["Ga", 0.8038, 0.7706, 0.4421], ["As", 0.1234, 0.3792, 0.3941], ["As", 0.3798, 0.134, 0.3894], ["As", 0.1131, 0.9047, 0.3853], ["As", 0.3784, 0.635, 0.3852], ["As", 0.6087, 0.3862, 0.3908], ["As", 0.8807, 0.1399, 0.3914], ["As", 0.6456, 0.8758, 0.3956], ["As", 0.8756, 0.6371, 0.3867], ["Ga", 0.0059, 0.2533, 0.3461], ["Ga", 0.2549, 0.0057, 0.3443], ["Ga", 0.0086, 0.7592, 0.3446], ["Ga", 0.25, 0.5017, 0.3461], ["Ga", 0.5023, 0.255, 0.3452], ["Ga", 0.7572, 0.0054, 0.3483], ["Ga", 0.5138, 0.7579, 0.3462], ["Ga", 0.7461, 0.504, 0.3466], ["As", 0.125, 0.125, 0.3019], ["As", 0.375, 0.375, 0.3019], ["As", 0.125, 0.625, 0.3019], ["As", 0.375, 0.875, 0.3019], ["As", 0.625, 0.125, 0.3019], ["As", 0.875, 0.375, 0.3019], ["As", 0.625, 0.625, 0.3019], ["As", 0.875, 0.875, 0.3019], ["Ga", 0.0, 0.0, 0.2588], ["Ga", 0.25, 0.25, 0.2588], ["Ga", 0.0, 0.5, 0.2588], ["Ga", 0.25, 0.75, 0.2588], ["Ga", 0.5, 0.0, 0.2588], ["Ga", 0.75, 0.25, 0.2588], ["Ga", 0.5, 0.5, 0.2588], ["Ga", 0.75, 0.75, 0.2588], ["As", 0.125, 0.375, 0.2156], ["As", 0.375, 0.125, 0.2156], ["As", 0.125, 0.875, 0.2156], ["As", 0.375, 0.625, 0.2156], ["As", 0.625, 0.375, 0.2156], ["As", 0.875, 0.125, 0.2156], ["As", 0.625, 0.875, 0.2156], ["As", 0.875, 0.625, 0.2156], ["Ga", 0.0, 0.25, 0.1725], ["Ga", 0.25, 0.0, 0.1725], ["Ga", 0.0, 0.75, 0.1725], ["Ga", 0.25, 0.5, 0.1725], ["Ga", 0.5, 0.25, 0.1725], ["Ga", 0.75, 0.0, 0.1725], ["Ga", 0.5, 0.75, 0.1725], ["Ga", 0.75, 0.5, 0.1725], ["As", 0.125, 0.125, 0.1294], ["As", 0.375, 0.375, 0.1294], ["As", 0.125, 0.625, 0.1294], ["As", 0.375, 0.875, 0.1294], ["As", 0.625, 0.125, 0.1294], ["As", 0.875, 0.375, 0.1294], ["As", 0.625, 0.625, 0.1294], ["As", 0.875, 0.875, 0.1294], ["Ga", 0.0075, 0.0009, 0.0864], ["Ga", 0.2552, 0.243, 0.0851], ["Ga", 0.0012, 0.4976, 0.0871], ["Ga", 0.2521, 0.7503, 0.0876], ["Ga", 0.4989, 0.0082, 0.0833], ["Ga", 0.7487, 0.25, 0.0842], ["Ga", 0.5055, 0.5015, 0.0834], ["Ga", 0.7444, 0.7491, 0.0855], ["As", 0.1324, 0.3758, 0.0449], ["As", 0.3714, 0.1253, 0.0356], ["As", 0.1479, 0.8891, 0.0455], ["As", 0.3724, 0.6295, 0.0434], ["As", 0.6368, 0.3803, 0.037], ["As", 0.8838, 0.124, 0.0418], ["As", 0.6233, 0.8778, 0.0406], ["As", 0.871, 0.6166, 0.0451], ["Ga", 0.0005, 0.2666, 0.0009], ["Ga", 0.267, 0.9771, 0.9818], ["Ga", 0.0162, 0.7477, 0.018], ["Ga", 0.2476, 0.5047, 1.0], ["Ga", 0.4736, 0.2894, 0.9983], ["Ga", 0.7965, 0.9554, 0.0046], ["Ga", 0.4791, 0.7631, 0.9981], ["Ga", 0.7954, 0.4796, 0.9919], ["O", 0.6998, 0.1269, 0.5515], ["Ga", 0.8302, 0.5677, 0.8986], ["Ga", 0.7377, 0.5091, 0.4899], ["Ga", 0.2559, 0.0971, 0.6807], ["O", 0.2943, 0.0962, 0.9383], ["Ga", 0.4293, 0.2637, 0.605], ["Ga", 0.9591, 0.9213, 0.9385], ["O", 0.4461, 0.5159, 0.7274], ["O", 0.2059, 0.7391, 0.4624], ["Ga", 0.5935, 0.7635, 0.7962], ["O", 0.1502, 0.1785, 0.5633], ["O", 0.7009, 0.3944, 0.5276], ["Ga", 0.2049, 0.2869, 0.852], ["Ga", 0.3377, 0.0233, 0.5857], ["O", 0.3717, 0.1117, 0.8131], ["O", 0.7915, 0.8698, 0.5468], ["O", 0.3443, 0.1913, 0.7196], ["Ga", 0.5911, 0.6007, 0.924], ["O", 0.9388, 0.5946, 0.561], ["Ga", 0.6372, 0.0004, 0.7608], ["O", 0.9848, 0.1692, 0.8037], ["O", 0.9589, 0.0661, 0.8954], ["O", 0.6615, 0.0073, 0.7024], ["Ga", 0.5536, 0.0674, 0.5423], ["O", 0.1402, 0.0987, 0.7319], ["Ga", 0.3632, 0.9396, 0.82], ["Ga", 0.373, 0.4621, 0.9202], ["Ga", 0.5025, 0.2111, 0.815], ["Ga", 0.9036, 0.4186, 0.7541], ["Ga", 0.7961, 0.6122, 0.8073], ["O", 0.0218, 0.913, 0.8281], ["N", 0.2304, 0.4318, 0.7123], ["O", 0.635, 0.4947, 0.6234], ["Ga", 0.1203, 0.6428, 0.9361], ["O", 0.1866, 0.6491, 0.5463], ["O", 0.2911, 0.2587, 0.4879], ["Ga", 0.3879, 0.5447, 0.6292], ["O", 0.2183, 0.9159, 0.6869], ["O", 0.7945, 0.3012, 0.7699], ["O", 0.3796, 0.413, 0.9763], ["Ga", 0.5628, 0.9995, 0.866], ["O", 0.238, 0.7132, 0.7493], ["O", 0.9787, 0.3542, 0.7084], ["N", 0.4154, 0.7608, 0.5183], ["Ga", 0.9208, 0.3929, 0.6565], ["N", 0.6564, 0.682, 0.6855], ["Ga", 0.6486, 0.362, 0.6595], ["O", 0.04, 0.442, 0.7857], ["Ga", 0.2703, 0.6766, 0.8051], ["Ga", 0.3877, 0.9136, 0.4977], ["O", 0.0654, 0.8345, 0.5228], ["Ga", 0.6368, 0.3107, 0.7476], ["O", 0.1632, 0.1331, 0.867], ["O", 0.7984, 0.2929, 0.6461], ["O", 0.0819, 0.2522, 0.9493], ["Ga", 0.7007, 0.5836, 0.727], ["O", 0.4356, 0.3969, 0.563], ["Ga", 0.0374, 0.197, 0.7067], ["O", 0.2038, 0.4963, 0.9398], ["O", 0.1078, 0.9828, 0.9534], ["O", 0.8164, 0.0072, 0.9519], ["O", 0.326, 0.3202, 0.8897], ["O", 0.8291, 0.88, 0.668], ["O", 0.9887, 0.561, 0.9183], ["O", 0.7845, 0.7303, 0.6039], ["O", 0.0877, 0.3874, 0.8714], ["O", 0.0913, 0.7181, 0.6237], ["O", 0.9279, 0.3923, 0.974], ["O", 0.7191, 0.9698, 0.8785], ["Ga", 0.1658, 0.8754, 0.7408], ["N", 0.3828, 0.5231, 0.489], ["Ga", 0.8409, 0.8912, 0.6091], ["Ga", 0.7298, 0.623, 0.6402], ["Ga", 0.3926, 0.3513, 0.7033], ["O", 0.2788, 0.9983, 0.5273], ["N", 0.8603, 0.5175, 0.8463], ["Ga", 0.2874, 0.6598, 0.5027], ["Ga", 0.1196, 0.8142, 0.5754], ["N", 0.2703, 0.8641, 0.5982], ["O", 0.4892, 0.9399, 0.5737], ["O", 0.5994, 0.2778, 0.6099], ["O", 0.5196, 0.2269, 0.9483], ["Ga", 0.3218, 0.3926, 0.52], ["O", 0.9412, 0.8101, 0.896], ["Ga", 0.1864, 0.3724, 0.6577], ["Ga", 0.1986, 0.1349, 0.5133], ["O", 0.5868, 0.6825, 0.9704], ["O", 0.449, 0.6813, 0.8057], ["O", 0.8428, 0.422, 0.455], ["Ga", 0.5202, 0.6332, 0.5101], ["Ga", 0.0018, 0.585, 0.6143], ["Ga", 0.3534, 0.7892, 0.9088], ["O", 0.5173, 0.0154, 0.4891], ["Ga", 0.0976, 0.7945, 0.8587], ["Ga", 0.0553, 0.3045, 0.5728], ["O", 0.5268, 0.363, 0.7903], ["O", 0.8925, 0.1278, 0.7141], ["O", 0.6044, 0.156, 0.7738], ["Ga", 0.6137, 0.2957, 0.9063], ["O", 0.4136, 0.6323, 0.9103], ["Ga", 0.7892, 0.8172, 0.8706], ["Ga", 0.7998, 0.0978, 0.9061], ["O", 0.7965, 0.0043, 0.7808], ["Ga", 0.1329, 0.118, 0.9229], ["O", 0.8513, 0.5727, 0.7546], ["O", 0.367, 0.8496, 0.9643], ["Ga", 0.7597, 0.2019, 0.5989], ["Ga", 0.8048, 0.0414, 0.6781], ["Ga", 0.411, 0.7907, 0.5762], ["Ga", 0.4034, 0.1808, 0.9099], ["Ga", 0.1917, 0.4145, 0.7677], ["Ga", 0.8591, 0.1505, 0.7714], ["Ga", 0.6028, 0.4434, 0.5689], ["O", 0.548, 0.2924, 0.6985], ["O", 0.1118, 0.6465, 0.834], ["O", 0.7076, 0.6865, 0.8918], ["O", 0.2759, 0.9599, 0.7713], ["O", 0.2255, 0.2776, 0.7963], ["O", 0.3461, 0.1158, 0.6333], ["O", 0.1237, 0.6502, 0.9908], ["Ga", 0.787, 0.7032, 0.5473], ["Ga", 0.0248, 0.0702, 0.8432], ["Ga", 0.4718, 0.5241, 0.7843], ["O", 0.1313, 0.1124, 0.4605], ["O", 0.2987, 0.5129, 0.7972], ["Ga", 0.2693, 0.1327, 0.7673], ["O", 0.7136, 0.4288, 0.7102], ["Ga", 0.2982, 0.5908, 0.7171], ["O", 0.3062, 0.653, 0.6646], ["O", 0.7388, 0.5107, 0.9406], ["N", 0.3574, 0.3838, 0.643], ["Ga", 0.8144, 0.1928, 0.5167], ["O", 0.4488, 0.6439, 0.5941], ["O", 0.1826, 0.7683, 0.9088], ["O", 0.8027, 0.6663, 0.4903], ["O", 0.879, 0.5504, 0.6507], ["N", 0.9294, 0.8691, 0.4592], ["O", 0.2619, 0.8152, 0.837], ["O", 0.4253, 0.1566, 0.5615], ["O", 0.4235, 0.919, 0.8808], ["O", 0.0322, 0.5903, 0.476], ["O", 0.7989, 0.0584, 0.6227], ["Ga", 0.9028, 0.8725, 0.7865], ["N", 0.5341, 0.1695, 0.8707], ["Ga", 0.0474, 0.7599, 0.4733], ["O", 0.0085, 0.8519, 0.7465], ["O", 0.9315, 0.0772, 0.503], ["O", 0.6385, 0.5941, 0.7813], ["Ga", 0.9321, 0.9318, 0.529], ["O", 0.539, 0.9298, 0.8132], ["O", 0.7265, 0.1994, 0.4717], ["Ga", 0.6857, 0.8377, 0.6955], ["O", 0.8918, 0.2602, 0.5631], ["O", 0.6032, 0.5807, 0.4633], ["N", 0.0579, 0.4152, 0.6209], ["Ga", 0.0217, 0.5073, 0.838], ["O", 0.1438, 0.4064, 0.5345], ["O", 0.7652, 0.2508, 0.9056], ["O", 0.1366, 0.2116, 0.6622], ["O", 0.539, 0.4449, 0.9047], ["Ga", 0.0668, 0.5494, 0.5295], ["Ga", 0.2286, 0.7945, 0.6491], ["O", 0.9882, 0.9211, 0.5864], ["O", 0.9132, 0.8409, 0.9867], ["O", 0.3756, 0.8996, 0.4415], ["N", 0.7791, 0.7791, 0.814], ["O", 0.6414, 0.6084, 0.5461], ["Ga", 0.0507, 0.4052, 0.9284], ["O", 0.6151, 0.8415, 0.7479]]}, "structure_after_r2scan": {"lattice_angstrom": [[11.336, 0.0, 0.0], [0.0, 11.336, 0.0], [0.0, 0.0, 32.857]], "sites_fractional": [["Ga", 0.9806, 0.0215, 0.4468], ["Ga", 0.2269, 0.221, 0.4348], ["Ga", 0.9727, 0.4939, 0.4302], ["Ga", 0.267, 0.792, 0.4142], ["Ga", 0.4995, 0.9976, 0.4314], ["Ga", 0.7607, 0.2794, 0.4289], ["Ga", 0.4716, 0.5054, 0.4348], ["Ga", 0.7981, 0.7658, 0.441], ["As", 0.1231, 0.3743, 0.394], ["As", 0.377, 0.1306, 0.3898], ["As", 0.1106, 0.901, 0.3853], ["As", 0.3771, 0.632, 0.3846], ["As", 0.6069, 0.38, 0.3904], ["As", 0.8795, 0.1354, 0.3915], ["As", 0.6426, 0.8741, 0.3959], ["As", 0.8736, 0.633, 0.3864], ["Ga", 0.0039, 0.251, 0.346], ["Ga", 0.2527, 0.0037, 0.3443], ["Ga", 0.0056, 0.7564, 0.3444], ["Ga", 0.2484, 0.4995, 0.3458], ["Ga", 0.4989, 0.2513, 0.3448], ["Ga", 0.7551, 0.0035, 0.348], ["Ga", 0.5127, 0.7567, 0.3461], ["Ga", 0.7438, 0.501, 0.3465], ["As", 0.125, 0.125, 0.3019], ["As", 0.375, 0.375, 0.3019], ["As", 0.125, 0.625, 0.3019], ["As", 0.375, 0.875, 0.3019], ["As", 0.625, 0.125, 0.3019], ["As", 0.875, 0.375, 0.3019], ["As", 0.625, 0.625, 0.3019], ["As", 0.875, 0.875, 0.3019], ["Ga", 0.0, 0.0, 0.2588], ["Ga", 0.25, 0.25, 0.2588], ["Ga", 0.0, 0.5, 0.2588], ["Ga", 0.25, 0.75, 0.2588], ["Ga", 0.5, 0.0, 0.2588], ["Ga", 0.75, 0.25, 0.2588], ["Ga", 0.5, 0.5, 0.2588], ["Ga", 0.75, 0.75, 0.2588], ["As", 0.125, 0.375, 0.2156], ["As", 0.375, 0.125, 0.2156], ["As", 0.125, 0.875, 0.2156], ["As", 0.375, 0.625, 0.2156], ["As", 0.625, 0.375, 0.2156], ["As", 0.875, 0.125, 0.2156], ["As", 0.625, 0.875, 0.2156], ["As", 0.875, 0.625, 0.2156], ["Ga", 0.0, 0.25, 0.1725], ["Ga", 0.25, 0.0, 0.1725], ["Ga", 0.0, 0.75, 0.1725], ["Ga", 0.25, 0.5, 0.1725], ["Ga", 0.5, 0.25, 0.1725], ["Ga", 0.75, 0.0, 0.1725], ["Ga", 0.5, 0.75, 0.1725], ["Ga", 0.75, 0.5, 0.1725], ["As", 0.125, 0.125, 0.1294], ["As", 0.375, 0.375, 0.1294], ["As", 0.125, 0.625, 0.1294], ["As", 0.375, 0.875, 0.1294], ["As", 0.625, 0.125, 0.1294], ["As", 0.875, 0.375, 0.1294], ["As", 0.625, 0.625, 0.1294], ["As", 0.875, 0.875, 0.1294], ["Ga", 0.0064, 0.0012, 0.0863], ["Ga", 0.2553, 0.2424, 0.0852], ["Ga", 0.0007, 0.4968, 0.0871], ["Ga", 0.2536, 0.7491, 0.0874], ["Ga", 0.498, 0.0075, 0.0836], ["Ga", 0.749, 0.2482, 0.084], ["Ga", 0.5059, 0.4995, 0.0837], ["Ga", 0.745, 0.7475, 0.0855], ["As", 0.1293, 0.3727, 0.0446], ["As", 0.3683, 0.1216, 0.0357], ["As", 0.145, 0.8857, 0.0451], ["As", 0.3715, 0.6249, 0.0431], ["As", 0.6344, 0.3773, 0.0368], ["As", 0.8808, 0.1194, 0.041], ["As", 0.6208, 0.8742, 0.0409], ["As", 0.8692, 0.6125, 0.0445], ["Ga", 0.9975, 0.2608, 0.0008], ["Ga", 0.2576, 0.9665, 0.982], ["Ga", 0.0145, 0.7425, 0.017], ["Ga", 0.243, 0.5017, 0.9998], ["Ga", 0.4693, 0.2856, 0.9988], ["Ga", 0.7927, 0.9487, 0.0044], ["Ga", 0.4786, 0.7583, 0.9985], ["Ga", 0.7922, 0.473, 0.9919], ["O", 0.6907, 0.1172, 0.551], ["Ga", 0.8227, 0.5557, 0.898], ["Ga", 0.7364, 0.504, 0.4859], ["Ga", 0.245, 0.0792, 0.6796], ["O", 0.2878, 0.0859, 0.9391], ["Ga", 0.4257, 0.2527, 0.6041], ["Ga", 0.9487, 0.9129, 0.9369], ["O", 0.435, 0.5028, 0.7272], ["O", 0.1994, 0.7281, 0.4606], ["Ga", 0.5833, 0.7487, 0.7958], ["O", 0.1387, 0.1662, 0.563], ["O", 0.6888, 0.4038, 0.5259], ["Ga", 0.1977, 0.2749, 0.8516], ["Ga", 0.3289, 0.0086, 0.5856], ["O", 0.3594, 0.0969, 0.813], ["O", 0.7847, 0.8615, 0.5474], ["O", 0.3308, 0.1761, 0.7184], ["Ga", 0.5838, 0.5912, 0.9233], ["O", 0.934, 0.5798, 0.5606], ["Ga", 0.6246, 0.985, 0.7607], ["O", 0.9714, 0.1567, 0.8033], ["O", 0.9456, 0.0537, 0.8944], ["O", 0.6514, 0.992, 0.7024], ["Ga", 0.5449, 0.0554, 0.5428], ["O", 0.1269, 0.0825, 0.7334], ["Ga", 0.3535, 0.925, 0.8181], ["Ga", 0.3655, 0.4521, 0.9201], ["Ga", 0.4908, 0.1967, 0.8152], ["Ga", 0.8925, 0.4032, 0.7537], ["Ga", 0.786, 0.5978, 0.8066], ["O", 0.0102, 0.9025, 0.8278], ["N", 0.2206, 0.4158, 0.7116], ["O", 0.6323, 0.4772, 0.6214], ["Ga", 0.1136, 0.6332, 0.9344], ["O", 0.1838, 0.6346, 0.5454], ["O", 0.2872, 0.2504, 0.4883], ["Ga", 0.3706, 0.5288, 0.628], ["O", 0.2057, 0.9018, 0.6857], ["O", 0.782, 0.2863, 0.7692], ["O", 0.3753, 0.4094, 0.9765], ["Ga", 0.5502, 0.9848, 0.8659], ["O", 0.2267, 0.698, 0.7479], ["O", 0.9681, 0.3377, 0.7084], ["N", 0.4062, 0.7525, 0.517], ["Ga", 0.913, 0.3772, 0.656], ["N", 0.6491, 0.667, 0.6845], ["Ga", 0.6389, 0.3449, 0.6591], ["O", 0.0294, 0.4281, 0.7849], ["Ga", 0.258, 0.663, 0.8038], ["Ga", 0.3784, 0.9051, 0.4972], ["O", 0.0563, 0.8166, 0.5226], ["Ga", 0.6241, 0.2961, 0.7477], ["O", 0.1519, 0.1224, 0.867], ["O", 0.7906, 0.2788, 0.6459], ["O", 0.0763, 0.2425, 0.9489], ["Ga", 0.6891, 0.5685, 0.7263], ["O", 0.4329, 0.3881, 0.5629], ["Ga", 0.0264, 0.1804, 0.7071], ["O", 0.1967, 0.4863, 0.9389], ["O", 0.0995, 0.9707, 0.9512], ["O", 0.8055, 0.9988, 0.9515], ["O", 0.3182, 0.309, 0.8896], ["O", 0.8173, 0.8663, 0.6671], ["O", 0.9821, 0.5509, 0.9171], ["O", 0.7823, 0.7149, 0.6036], ["O", 0.0815, 0.3765, 0.8707], ["O", 0.0835, 0.7027, 0.6228], ["O", 0.9243, 0.3856, 0.9739], ["O", 0.7065, 0.9554, 0.8782], ["Ga", 0.1573, 0.8619, 0.74], ["N", 0.3816, 0.5149, 0.4875], ["Ga", 0.8346, 0.8791, 0.6083], ["Ga", 0.7242, 0.6073, 0.6395], ["Ga", 0.3808, 0.3353, 0.7025], ["O", 0.2695, 0.988, 0.5273], ["N", 0.8517, 0.5041, 0.8457], ["Ga", 0.2804, 0.6488, 0.501], ["Ga", 0.1121, 0.8003, 0.5749], ["N", 0.2631, 0.8483, 0.5975], ["O", 0.481, 0.9272, 0.5739], ["O", 0.5886, 0.2486, 0.6149], ["O", 0.5119, 0.221, 0.9485], ["Ga", 0.3205, 0.3851, 0.5192], ["O", 0.9305, 0.7981, 0.8954], ["Ga", 0.1761, 0.3537, 0.657], ["Ga", 0.1934, 0.1271, 0.5135], ["O", 0.5827, 0.6876, 0.9664], ["O", 0.4375, 0.6678, 0.8051], ["O", 0.8402, 0.4157, 0.4528], ["Ga", 0.5155, 0.6318, 0.5061], ["Ga", 0.9929, 0.5701, 0.6138], ["Ga", 0.3478, 0.7776, 0.9113], ["O", 0.5097, 0.0062, 0.4895], ["Ga", 0.09, 0.7836, 0.8571], ["Ga", 0.0454, 0.293, 0.5718], ["O", 0.5143, 0.3489, 0.7903], ["O", 0.8815, 0.111, 0.7139], ["O", 0.5908, 0.1411, 0.7736], ["Ga", 0.6046, 0.286, 0.9058], ["O", 0.4052, 0.6208, 0.9111], ["Ga", 0.7791, 0.8042, 0.8698], ["Ga", 0.7869, 0.0856, 0.9052], ["O", 0.7841, 0.9896, 0.7805], ["Ga", 0.1275, 0.1078, 0.9231], ["O", 0.8394, 0.5566, 0.7539], ["O", 0.3607, 0.8414, 0.9651], ["Ga", 0.7481, 0.1891, 0.5989], ["Ga", 0.793, 0.0276, 0.6773], ["Ga", 0.4036, 0.7757, 0.5752], ["Ga", 0.3961, 0.1716, 0.9109], ["Ga", 0.1809, 0.3992, 0.767], ["Ga", 0.8463, 0.1357, 0.771], ["Ga", 0.5908, 0.4577, 0.566], ["O", 0.5358, 0.2787, 0.6992], ["O", 0.102, 0.6337, 0.8332], ["O", 0.6979, 0.6713, 0.8889], ["O", 0.2752, 0.9451, 0.7674], ["O", 0.2166, 0.2636, 0.7958], ["O", 0.3342, 0.0981, 0.633], ["O", 0.123, 0.6465, 0.9891], ["Ga", 0.7771, 0.6954, 0.5469], ["Ga", 0.0132, 0.0601, 0.8431], ["Ga", 0.4601, 0.5103, 0.7839], ["O", 0.1276, 0.1065, 0.4602], ["O", 0.2872, 0.499, 0.7963], ["Ga", 0.2597, 0.1176, 0.7664], ["O", 0.7011, 0.4143, 0.7096], ["Ga", 0.2871, 0.5754, 0.7163], ["O", 0.2934, 0.6367, 0.6639], ["O", 0.7317, 0.503, 0.9409], ["N", 0.3466, 0.3677, 0.642], ["Ga", 0.8103, 0.1757, 0.5166], ["O", 0.4381, 0.6286, 0.5947], ["O", 0.1784, 0.7568, 0.9065], ["O", 0.7965, 0.6607, 0.4903], ["O", 0.8723, 0.5351, 0.651], ["N", 0.925, 0.8611, 0.4592], ["O", 0.2452, 0.8066, 0.832], ["O", 0.4162, 0.145, 0.5615], ["O", 0.4127, 0.9002, 0.8793], ["O", 0.0263, 0.5794, 0.4755], ["O", 0.7916, 0.0453, 0.622], ["Ga", 0.8929, 0.8598, 0.7862], ["N", 0.5231, 0.1551, 0.871], ["Ga", 0.041, 0.7477, 0.4722], ["O", 0.0007, 0.8363, 0.747], ["O", 0.928, 0.0652, 0.5028], ["O", 0.6274, 0.5801, 0.7809], ["Ga", 0.9268, 0.9185, 0.5279], ["O", 0.5286, 0.9165, 0.8123], ["O", 0.7212, 0.1957, 0.4724], ["Ga", 0.6761, 0.8225, 0.6953], ["O", 0.8815, 0.2499, 0.5626], ["O", 0.6004, 0.5789, 0.4608], ["N", 0.0492, 0.3998, 0.6206], ["Ga", 0.0129, 0.4938, 0.8373], ["O", 0.1376, 0.3944, 0.5342], ["O", 0.7547, 0.239, 0.904], ["O", 0.1253, 0.1942, 0.6627], ["O", 0.5317, 0.435, 0.9039], ["Ga", 0.0617, 0.5375, 0.529], ["Ga", 0.2189, 0.7797, 0.6481], ["O", 0.9828, 0.9078, 0.5863], ["O", 0.9093, 0.8359, 0.9865], ["O", 0.3699, 0.8943, 0.4409], ["N", 0.7695, 0.7647, 0.813], ["O", 0.6242, 0.6182, 0.5474], ["Ga", 0.0463, 0.3958, 0.9279], ["O", 0.603, 0.8256, 0.7473]]}, "definitions": "The barrier for holes is the channel's valence edge less the insulator's, and that for electrons is the insulator's conduction edge less the channel's. By our own rule, the glass's valence edge passes over one filled level for every 20 anions, which in oxides usually puts it 0.2 to 0.7 eV under the highest, and with nitrogen can put it further. Its conduction edge passes over up to as many empty levels that are spread over fewer than ten atoms.", "run_times": ["r²SCAN and HSE06 on the channel's crystal in our DFT code (8 atoms): 46 s on 16 vCPUs (Intel Xeon).", "melt, quench and vibrations of the glass with PET-MAD, 6 runs (124 atoms): 2,705 to 3,780 s each on 4 vCPUs (AMD EPYC).", "r²SCAN relaxation of the glass in our DFT code, 6 runs (124 atoms): 162 to 2,187 s each on 16 vCPUs (AMD EPYC, Intel Xeon).", "levels of the glass in our DFT code, once with HSE06 and twice with dielectric-dependent PBE0, 6 runs (124 atoms): 413 to 1,172 s each on 16 vCPUs (AMD EPYC, Intel Xeon).", "melt and quench of the insulator on the channel with PET-MAD, 10 runs (257 atoms): 794 to 1,648 s each on 16 vCPUs (AMD EPYC, Intel Xeon).", "r²SCAN relaxation of the stack in our DFT code, 10 runs (257 atoms): 194 to 905 s each on 16 vCPUs (AMD EPYC, Intel Xeon)."]}